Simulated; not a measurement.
{"formula": "BaAgInSe3", "space_group": "P2_1/m", "property": "Seebeck coefficient against doping and temperature", "of": {"carriers": "electrons"}, "method": {"name": "Boltzmann equation at a constant relaxation time, on r²SCAN's bands with spin–orbit coupling and without rVV10", "program": "The DFT code and BoltzTraP2 26.3.1", "known_error": "In our tests on 18 doped crystals with gaps under 1 eV in r²SCAN, it missed 76 measured coefficients by 24 μV/K in the median, and nine in ten by under 100. Our checks add no k-points between the lines that a note describes, so a value can occasionally be off by several times what they show, above all where many bands cross near an edge, as in a supercell."}, "notes": ["Each mass is that of one parabolic band with as many electrons and the same conductivity or Seebeck coefficient. Those are of the electrons alone, and count the undoped crystal's own among them.", "The values without an axis are for grains of all orientations side by side. In so low a symmetry the axes are the conductivity's principal ones, which are found anew at each doping and temperature.", "While one sign of carrier conducts, the coefficient depends on how the relaxation time changes with energy, and not on its length. The second set of values has scattering in proportion to the density of states, which in doped crystals missed measurements by more, nearly always falling short, and sometimes had the wrong sign.", "Doping only moves the Fermi level in the static crystal's bands, which is crude at 10²¹ per cm³. Phonon drag and polarons are left out, and whether the crystal can be so doped or so heated isn't calculated.", "The remaining notes are on the crystal's structure and ground state.", "r²SCAN+rVV10 puts Cu's and Ag's filled d levels too high, so such a compound's gap is typically 0.6 to 1.1 eV too narrow, and can close."], "caution": "Some of these results are doubtful; see the notes after them.", "values": {"net_doping_per_cm3": [1e+18, 1e+19, 1e+20, 1e+21], "seebeck_coefficient_microvolt_per_K": {"300 K": [-278, -112, -72, -40], "600 K": [-405, -227, -134, -76], "900 K": [-504, -340, -198, -103]}, "seebeck_coefficient_with_scattering_by_density_of_states_microvolt_per_K": {"300 K": [-226, -65, 65, -5], "600 K": [-319, -133, 16, 12], "900 K": [-396, -208, -38, 31]}, "seebeck_coefficient_by_axis_microvolt_per_K": {"best conducting": {"300 K": [-283, -119, -100, -38], "600 K": [-434, -260, -172, -70], "900 K": [-528, -379, -229, -95]}, "second": {"300 K": [-279, -114, -49, -60], "600 K": [-395, -213, -98, -102], "900 K": [-496, -313, -168, -130]}, "third": {"300 K": [-271, -101, -25, -33], "600 K": [-371, -186, -69, -77], "900 K": [-458, -277, -131, -105]}}, "conductivity_over_relaxation_time_1e18_per_ohm_m_s": {"300 K": [0.14, 1.3, 6.8, 27], "600 K": [0.1, 0.95, 5.7, 27], "900 K": [0.068, 0.61, 4.6, 25]}, "conductivity_over_relaxation_time_by_axis_1e18_per_ohm_m_s": {"best conducting": {"300 K": [0.16, 1.5, 11, 66], "600 K": [0.13, 1.2, 9.4, 61], "900 K": [0.1, 0.94, 8.0, 53]}, "second": {"300 K": [0.14, 1.3, 6.5, 11], "600 K": [0.1, 0.91, 4.8, 14], "900 K": [0.06, 0.54, 3.6, 16]}, "third": {"300 K": [0.13, 1.1, 3.4, 4.5], "600 K": [0.081, 0.7, 2.8, 5.8], "900 K": [0.042, 0.37, 2.1, 6.4]}}, "undoped_seebeck_coefficient_microvolt_per_K": {"600 K": -495, "900 K": -302}, "undoped_seebeck_coefficient_with_scattering_by_density_of_states_microvolt_per_K": {"600 K": -762, "900 K": -503}, "undoped_seebeck_coefficient_by_axis_microvolt_per_K": {"best conducting": {"600 K": -241, "900 K": -149}, "second": {"600 K": -777, "900 K": -561}, "third": {"600 K": -726, "900 K": -479}}, "undoped_conductivity_over_relaxation_time_1e18_per_ohm_m_s": {"600 K": 0.00059, "900 K": 0.019}, "undoped_conductivity_over_relaxation_time_by_axis_1e18_per_ohm_m_s": {"best conducting": {"600 K": 0.00089, "900 K": 0.033}, "second": {"600 K": 0.00048, "900 K": 0.013}, "third": {"600 K": 0.0004, "900 K": 0.0097}}, "undoped_carriers_of_each_sign_per_cm3": {"600 K": 4500000000000000.0, "900 K": 2.2e+17}, "fermi_level_above_the_conduction_band_bottom_eV": {"300 K": [-0.01, 0.08, 0.24, 0.43], "600 K": [-0.1, 0.03, 0.19, 0.42], "900 K": [-0.25, -0.07, 0.13, 0.39]}, "conductivity_mass_in_electron_masses": {"300 K": [0.2, 0.22, 0.41, 1.0], "600 K": [0.27, 0.3, 0.5, 1.0], "900 K": [0.44, 0.46, 0.62, 1.1]}, "seebeck_mass_in_electron_masses": {"300 K": [0.18, 0.19, 0.53, 1.4], "600 K": [0.25, 0.28, 0.56, 1.3], "900 K": [0.44, 0.47, 0.68, 1.2]}, "highest_power_factor_over_relaxation_time_1e10_W_per_m_K2_s": {"300 K": 4.6, "600 K": 16, "900 K": 27}, "doping_at_that_power_factor_per_cm3": {"300 K": 2e+20, "600 K": 1e+21, "900 K": 8e+20}, "seebeck_coefficient_at_that_power_factor_microvolt_per_K": {"300 K": -65, "600 K": -76, "900 K": -114}, "with_a_coefficient_of_at_least_100_microvolt_per_K": {"highest_power_factor_over_relaxation_time_1e10_W_per_m_K2_s": {"300 K": 1.7, "600 K": 14}, "doping_at_that_power_factor_per_cm3": {"300 K": 7e+18, "600 K": 4e+20}, "seebeck_coefficient_at_that_power_factor_microvolt_per_K": {"300 K": -138, "600 K": -100}}, "gap_of_these_bands_eV": 0.92}, "structure": {"cell": {"a": 8.337, "b": 4.254, "c": 9.335, "beta": 105.49}, "sites": [["Ag", "2e", 0.0753, 0.25, 0.086], ["Ba", "2e", 0.2097, 0.25, 0.7594], ["In", "2e", 0.6761, 0.25, 0.6462], ["Se", "2e", 0.1059, 0.25, 0.3762], ["Se", "2e", 0.5517, 0.25, 0.3511], ["Se", "2e", 0.7353, 0.25, 0.951]], "relaxed_in": "r²SCAN+rVV10", "starting_structure": "a calculated one from the Open Quantum Materials Database"}, "ground_state": {"method": "r²SCAN+rVV10", "program": "dft", "energy_above_hull_meV_per_atom": 53, "magnetic_order": "none"}, "notes_on_the_results": {"notes": ["The undoped crystal's own electrons and holes change the coefficient by 10 μV/K or more up to 10¹⁸ per cm³ at 900 K, and the second set's often at heavier doping and lower temperature too. Those values hang on the gap, and on giving electrons and holes the same relaxation time. r²SCAN usually makes a gap too narrow. HSE06 gives these bands a gap of 1.30 eV.", "The bands have a gap of 0.92 eV, against a gap of 0.94 eV without spin–orbit coupling.", "Within 0.3 eV of their bottom, the conduction bands have minima at Γ (one valley).", "The sums count the calculated bands' states within 1.2 eV of the band edges, with BoltzTraP2's limit on the Fermi function's argument (fd._FD_XMAX) set to 60. For the second set, our script finds the mean squared velocity at each energy in bins of 0.005 meV, on up to eight randomly shifted k-meshes.", "BoltzTraP2 interpolated the bands from 927 k-points that symmetry leaves distinct, and misses further points near the edges by about 1 meV. The crystal's lattice planes lie up to 9.0 Å apart, so each k-point near a band edge was put on a line of 16 across the zone, at right angles to those planes. As a check, the sums were repeated with lines of half as many, and with a Fourier series that is smoother from one line to the next, each time with other random shifts. That changes the given tables of Seebeck coefficients and conductivities by 2% or less, with a coefficient's size taken as at least 86 μV/K and at most 500.", "The undoped values hang on the gap, and the coefficient above all on the assumption that electrons and holes have the same relaxation time. At 600 K they hold only for a perfect crystal, since a real one's defects can outnumber so few carriers. At 300 K so few carriers cross the gap that they aren't given.", "The highest power factor is sought among the dopings of 10¹⁷ to 10²¹ per cm³ that give the coefficient the carriers' own sign, and leave the Fermi level within 0.5 eV of the gap. At 600 K it is still rising at one of those limits. At 300 and 600 K its coefficient is under 100 μV/K in size, so the carriers' own conduction of heat would leave a poor thermoelectric."]}, "run_times": {"this_property": ["r²SCAN single point, 2 runs (12 atoms): 11 s (32 k-points) and 23 s (120 k-points) on 4 vCPUs (AMD EPYC).", "r²SCAN single point with band energies (12 atoms, 72 k-points, bands at 141 k-points): 16 s on 16 vCPUs (AMD EPYC).", "r²SCAN single point with band energies (12 atoms, 72 k-points, bands at 5 k-points): 25 s on 4 vCPUs (AMD EPYC).", "r²SCAN+SOC single point with band energies, 4 runs (12 atoms, 60 k-points): from 34 s (bands at 5 k-points) to 84 s (bands at 110 k-points) on 16 vCPUs (Intel Xeon), summing to 3.5 min.", "r²SCAN+SOC single point with band energies, 4 runs (12 atoms, 60 k-points, bands at 179 k-points): 2.8 to 3.8 min each on 16 vCPUs (Intel Xeon), summing to 13 min.", "BoltzTraP2, band interpolation and Boltzmann transport, 3 runs (12 atoms, 10 bands): from 22 s to 41 s (both of those: 927 irreducible k-points) on 4 vCPUs (AMD EPYC), summing to 92 s.", "BoltzTraP2, band interpolation and search for valleys (12 atoms, 10 bands, 217 irreducible k-points): 5 s on 4 vCPUs (AMD EPYC).", "Together these used 4.7 vCPU-hours."]}}